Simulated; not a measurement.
{"formula": "V2Rh2Au", "space_group": "P4/mbm", "property": "plasma frequency and Fermi velocity", "method": {"name": "r²SCAN", "program": "The DFT code and BoltzTraP2 26.3.1", "known_error": "In our tests on 28 metals, its plasma frequencies missed the measured ones by 13% in the median and were mostly too high, most of all in the magnets Fe and FeSn, at 1.7 and 2.6 times the measured."}, "notes": ["BoltzTraP2 interpolated the bands from 693 irreducible k-points. The sums over the Fermi surface are at 300 K, without spin–orbit coupling. The plasma frequency is Drude's, unscreened. All electrons are taken to have one mean free path λ, which isn't calculated. Correlations that make electrons heavier are left out.", "These are the figures of the magnetic order that is given, and can change much with that order.", "The remaining notes are on the crystal's structure and ground state.", "r²SCAN can give a metal moments that are too large, or that the real one lacks, and can choose the wrong order."], "values": {"plasma_frequency_eV": 2.89, "rms_fermi_velocity_1e5_m_per_s": 2.5, "resistivity_times_mean_free_path_1e-16_ohm_m2": 16.4, "lowest_plasma_frequency_eV": 2.25, "highest_plasma_frequency_eV": 3.86, "resistivity_times_mean_free_path_along_best_axis_1e-16_ohm_m2": 8.91, "resistivity_times_mean_free_path_along_worst_axis_1e-16_ohm_m2": 28.1}, "structure": {"cell": {"a": 7.276, "c": 2.774}, "sites": [["V", "4g", 0.1628, 0.6628, 0], ["Rh", "4h", 0.3671, 0.8671, 0.5], ["Au", "2b", 0, 0, 0.5]], "relaxed_in": "r²SCAN", "starting_structure": "a calculated one from the Alexandria database"}, "ground_state": {"method": "r²SCAN", "program": "dft", "energy_above_hull_meV_per_atom": 81, "magnetic_order": "antiferromagnetic"}, "notes_on_the_results": {"notes": ["The plasma frequency is 2.25 eV in the ab plane and 3.86 along c, with a root mean square of 2.89. On their own k-mesh, these sums have 0.75 states per eV and atom at the Fermi level.", "The resistivity times λ is 28.1 × 10⁻¹⁶ Ω m² in the ab plane and 8.91 along c, with a harmonic mean of 16.4."]}, "run_times": {"this_property": ["r²SCAN single point with band energies, 13 runs (20 atoms, 288 k-points, spin-polarised): from 36 s (bands at 105 k-points) to 2.9 min (bands at 160 k-points) on 16 vCPUs, summing to 17 min.", "BoltzTraP2, band interpolation and Boltzmann transport, 4 runs (20 atoms, 40 bands): from 5 s (273 irreducible k-points) to 9 s (693 irreducible k-points) on 4 vCPUs (Intel Xeon), summing to 27 s.", "Together these used 4.5 vCPU-hours."]}}